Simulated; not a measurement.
{"formula": "La3Al", "space_group": "P6_3/mmc", "property": "Bader charges", "method": {"name": "r²SCAN, with Bader's analysis of the density", "program": "our DFT code", "known_error": "In our tests on over 100 crystals, our DFT code's and VASP's mean charges of an element differed by 0.01 e in the median, and by about 0.3 e at most, in perchlorates, where our DFT code's match a calculation with all the electrons."}, "notes": ["A Bader charge is not an oxidation state: in a salt it's usually smaller, and in an alloy it also counts how the atoms share the space.", "Our own script averages the atoms' charges, and gives any maximum of the density on a bond between two like atoms of a non-metal or metalloid to those atoms.", "Electrons between the atoms, as in an electride, count as an atom's unless the density has a maximum there."], "caution": "The crystal's structure or ground state is in some doubt; see the notes after the results.", "structure": {"cell": {"a": 7.25, "c": 5.439}, "sites": [["La", "6h", 0.8175, 0.635, 0.25], ["Al", "2c", "1/3", "2/3", 0.25]], "relaxed_in": "r²SCAN", "starting_structure": "a calculated one from the Materials Project"}, "values": {"mean_charges_e": {"La": 0.52, "Al": -1.56}, "mean_basin_volumes_Å3": {"La": 30.0, "Al": 33.7}}, "ground_state": {"method": "r²SCAN", "program": "our DFT code", "energy_above_hull_meV_per_atom": 0, "magnetic_order": "none"}, "notes_on_the_results": {"notes": ["The remaining notes are on the crystal's structure and ground state.", "Learned potentials relaxed some other structures of this formula and put them higher, and DFT didn't calculate them, so one may still be lower."]}, "run_times": {"this_property": ["Our DFT code, r²SCAN single point with Bader charges (8 atoms, 441 k-points): 13 s on 4 vCPUs (AMD EPYC)."]}}